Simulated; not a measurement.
{"formula": "Be2SnGeP4", "space_group": "I-4", "property": "point defect", "of": {"defect": "Sm on Sn's site"}, "method": {"name": "HSE06 supercell at one k-point, with the atoms held where r²SCAN left them after a search in PBEsol, and corrected for its size, with the 4f electrons of Sm held in the core, as many as Sm³⁺ has", "program": "VASP 6.6.1, with our DFT code for the band gap and the permittivities, and pydefect 0.10.1 for the correction", "known_error": "This sort of defect wasn't checked systematically, but donors' levels deeper than 0.1 eV were 0.3 eV from measured ones on average, and anion vacancies' 0.5 eV; any level at which the 4f shell of Sm gains or loses an electron is missing, and so is any charge that needs one."}, "notes": ["Charges from +3 to −1 were calculated, in a supercell of 48 atoms whose images lie 9.9 Å apart. There, at one mean-value k-point, away from Γ, VASP relaxed 15 defect structures with PBEsol, and then, with r²SCAN, the best at each charge that the defect held. A relaxation stops, often at its first step in the second functional, once it is predicted to gain under 4 meV more in the first or 8 meV in the second, and that gain is counted. One that runs out of steps may have up to 50 meV left. The size correction (after Kumagai and Oba) uses a static permittivity of 11.3 to 11.4 by axis.", "The 4f electrons of Sm are held in the core, so any band edge, level or trapping that they would bring is left out.", "This Sm has no valence electron left to give once the defect's charge is −1, so at +1 the further holes are on the host's atoms. Only the nearest neighbours are listed, so longer bonds may be left out.", "The remaining notes are on the crystal's structure and ground state.", "The gap in r²SCAN is typically 20 to 30% too narrow, by our tests."], "structure": {"cell": {"a": 5.298, "c": 10.646}, "sites": [["Be", "2a", 0, 0, 0], ["Be", "2c", 0, 0.5, 0.25], ["Sn", "2b", 0, 0, 0.5], ["Ge", "2d", 0, 0.5, 0.75], ["P", "8g", 0.2121, 0.235, 0.1302]], "relaxed_in": "r²SCAN", "starting_structure": "a calculated one from the Open Quantum Materials Database"}, "values": {"host_band_gap_eV": 1.63, "stable_charges": [1, -1], "further_charges_may_be_stable": true, "transition_levels": [{"charges": "+1/-1", "above_valence_band_eV": 0.23, "below_conduction_band_eV": 1.4}]}, "ground_state": {"method": "r²SCAN", "program": "our DFT code", "energy_above_hull_meV_per_atom": 15, "magnetic_order": "none"}, "notes_on_the_results": {"notes": ["VASP then ran HSE06 on three of the defect's structures and on the perfect cell, with the atoms held. Those are the states that were stable in r²SCAN or might become so, and the hybrid hasn't tested any other charge. The valence-band top is the perfect cell's highest level, moved by r²SCAN's step from its k-point to the true top, and the gap of 1.6 eV is HSE06's by our DFT code. These values leave out spin–orbit coupling, which narrows the ground state's gap by 0.03 eV.", "As the Fermi level rises through the gap, the defect's charge goes from +1 to −1. (+1/−1) lies 0.23 eV above the valence-band top and 1.40 eV below the conduction-band bottom. It takes more than one electron at once, but there the charge 0 lies 0.03 eV higher, so near that a negative U isn't shown.", "Counting from the valence-band top, the study from r²SCAN's energies, in the same gap, has (+1/0) at 0.18 eV; (0/−1) at 0.31 eV.", "At a charge of −1, it has 4 P at 2.70 Å, where Sn had 4 P at 2.49 Å. At a charge of +1, it has 4 P at 2.70 to 2.87 Å, where Sn had 4 P at 2.49 Å, and lies 0.6 Å off the site, and one P atom has moved 0.9 Å away from the defect's site, and two P have formed a bond of 2.29 Å."]}, "run_times": {"this_property": ["Our DFT code, r²SCAN single point (8 atoms, 75 k-points): 8 s on 4 vCPUs (Intel Xeon Platinum 8259CL).", "Our DFT code, HSE06 single point with band energies, 2 runs (8 atoms, 5×5×5 k-mesh): 53 s (bands at 1 k-point) and 65 s (bands at 3 k-points) on 16 vCPUs (Intel Xeon).", "Our DFT code, r²SCAN single point with band energies (8 atoms, 128 k-points, bands at 4 k-points): 6 s on 4 vCPUs (AMD EPYC).", "Our DFT code, r²SCAN DFPT Γ-point phonons, permittivity and Born charges with their ground state (8 atoms, 144 k-points, further k-points of its own for the field's response): 26 s on 16 vCPUs (AMD EPYC).", "pydefect, finite-size charge corrections, 18 runs: 2 to 3 s each on 4 vCPUs, summing to 38 s.", "Its runs, timed or not, include those on the perfect crystal, and the semilocal search for the defect's structures."]}}